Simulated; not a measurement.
{"formula": "Sc3RuIn", "space_group": "Fmmm", "property": "optical response and colour of a metal", "method": {"name": "r²SCAN", "program": "dft", "known_error": "In our tests on 21 metals, its reflectance near 633 nm missed the measured one by 4 percentage points in the median, but by 19 to 28 in copper, TiN and AuAl₂, and in an earlier test by 38 in VN."}, "notes": ["The spectrum is that of independent particles, without local fields or spin–orbit coupling. The free electrons' damping isn't calculated, but taken as 0.1 eV. The transitions between bands are smeared by 0.1 eV, and their lifetimes, which would smooth peaks and dips, are left out.", "A reflectance is a flat surface's at normal incidence, and the colour is that of its mirror reflection in daylight. They and ε are means over polarisations. The film is free-standing and has that mean ε, and the sunlight is AM1.5G. The sphere is far smaller than the wavelength, and a value for a range is a mean over photon energy. The dip is the lowest clear local minimum from 390 to 750 nm, and its place is only rough.", "The lowest plasmon is taken as the first energy at which ε₁ rises through zero with an ε₂ under 2, or under 5 if that zero is sharp. The strongest peak of energy loss can lie far higher. Over 8 eV ε₁ often grazes zero, so the plasmon can be many eV wide, and another zero could have counted. Its energy hasn't been tested against measurement."], "values": {"unscreened_plasma_energy_of_free_electrons_eV": 2.59, "least_unscreened_plasma_energy_over_polarisations_eV": 2.41, "polarisation_of_plasmon_and_onset": "along a", "lowest_plasmon_eV": 12.95, "interband_onset_eV": null, "reflectance_percent": {"450 nm": 48, "550 nm": 52, "633 nm": 52, "650 nm": 52}, "permittivity_at_633_nm": {"ε1": 2.4, "ε2": 20}, "dip_in_reflectance": {"wavelength_nm": 470, "reflectance_percent": 48}, "interband_ε2": {"0.5 eV": 80, "0.75 eV": 56, "1 eV": 37, "1.25 eV": 26, "1.5 eV": 21, "2 eV": 20, "3 eV": 16, "5 eV": 8.8}, "colour_CIELAB": {"L*": 77, "a*": 0, "b*": 4, "C*": 4}, "sunlight_absorbed_by_an_opaque_piece_percent": 43, "daylight_through_a_10_nm_film_percent": 24, "width_of_hyperbolic_range_eV": 0.0, "absorption_of_a_small_sphere_in_water_um2_per_um3": {"400 to 700 nm": 15, "700 to 1350 nm": 5.8}, "mean_interband_ε2_from_800_to_2500_nm": 40}, "structure": {"cell": {"a": 6.188, "b": 8.962, "c": 15.355}, "sites": [["Sc", "8i", 0, 0, 0.2019], ["Sc", "16m", 0, 0.194, 0.3871], ["Ru", "8f", 0.25, 0.25, 0.25], ["In", "8g", 0.2171, 0, 0]], "relaxed_in": "r²SCAN", "starting_structure": "a calculated one from the Alexandria database"}, "ground_state": {"method": "r²SCAN", "program": "dft", "energy_above_hull_meV_per_atom": 88, "magnetic_order": "none"}, "notes_on_the_results": {"notes": ["The free electrons' plasma energy is 2.59 eV (2.7 along a, 2.6 along b and 2.4 along c). The plasmon is given for light polarised along a, where the crystal conducts best. That polarisation's ε₁ first rises through zero at 1.49 eV, but with an ε₂ of 20 that is too damped to count as a plasmon. The lowest zero that is sharp, or has little loss, is the plasmon at 12.95 eV.", "For light polarised along a, the ε₂ of the transitions between bands is already over 1 at 0.3 eV, the lowest energy that is looked at, so no onset is given. A clear window, in which it stays under 1 just above the plasmon, is looked for only where the plasmon lies under 5 eV.", "At 633 nm, by axis, ε is 4.4 + 24i along a, −0.89 + 19i along b and 3.7 + 17i along c. Depending on the polarisation, it reflects 54% along a, 54% along b and 48% along c, a contrast of 5 points by the unrounded values.", "The absorption of a small sphere of it in water has no strong, clear peak between 0.5 and 5 eV, but rises to 59 μm² per μm³ by 5 eV. The sphere's plasmon needs ε₁ near −3.5 and a small ε₂.", "From 1.56 eV to 3.15 eV, ε₁ is negative for one polarisation and positive for another, and that is the widest of several such stretches. But to count as hyperbolic it has to be larger in size than ε₂ in both, and no such range is 0.05 eV wide. Within that stretch it comes nearest at 2.53 eV, where ε is −2.8 + 15i along a, 1.5 + 15i along b and 2.7 + 14i along c."]}, "run_times": {"this_property": ["r²SCAN single point with independent-particle optics (10 atoms, 300 k-points, 150-point k-mesh for the optics, 164 bands, k·p interpolation between the k-points): 75 s on 4 vCPUs (AMD EPYC)."]}}